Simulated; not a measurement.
{"formula": "RhPdZnSn", "space_group": "F-43m", "property": "optical response and colour of a metal", "method": {"name": "r²SCAN", "program": "dft", "known_error": "In our tests on 21 metals, its reflectance near 633 nm missed the measured one by 4 percentage points in the median, but by 19 to 28 in copper, TiN and AuAl₂, and in an earlier test by 38 in VN."}, "notes": ["The spectrum is that of independent particles, without local fields or spin–orbit coupling. The free electrons' damping isn't calculated, but taken as 0.1 eV. The transitions between bands are smeared by 0.1 eV, and their lifetimes, which would smooth peaks and dips, are left out.", "A reflectance is a flat surface's at normal incidence, and the colour is that of its mirror reflection in daylight. They and ε are means over polarisations. The film is free-standing and has that mean ε, and the sunlight is AM1.5G. The sphere is far smaller than the wavelength, and a value for a range is a mean over photon energy. The dip is the lowest clear local minimum from 390 to 750 nm, and its place is only rough.", "The lowest plasmon is taken as the first energy at which ε₁ rises through zero with an ε₂ under 2, or under 5 if that zero is sharp. The strongest peak of energy loss can lie far higher. Over 8 eV ε₁ often grazes zero, so the plasmon can be many eV wide, and another zero could have counted. Its energy hasn't been tested against measurement."], "structure": {"cell": {"a": 6.274}, "sites": [["Rh", "4a", 0, 0, 0], ["Pd", "4b", 0.5, 0.5, 0.5], ["Zn", "4c", 0.25, 0.25, 0.25], ["Sn", "4d", 0.75, 0.75, 0.75]], "relaxed_in": "r²SCAN", "starting_structure": "a calculated one from the Alexandria database"}, "values": {"unscreened_plasma_energy_of_free_electrons_eV": 6.63, "lowest_plasmon_eV": 13.07, "interband_onset_eV": null, "reflectance_percent": {"450 nm": 33, "550 nm": 40, "633 nm": 43, "650 nm": 45}, "permittivity_at_633_nm": {"ε1": -1.6, "ε2": 8.0}, "dip_in_reflectance": {"wavelength_nm": 460, "reflectance_percent": 33}, "interband_ε2": {"0.5 eV": 39, "0.75 eV": 11, "1 eV": 5.0, "1.25 eV": 4.9, "1.5 eV": 6.0, "2 eV": 7.4, "3 eV": 10, "5 eV": 9.6}, "plasmonic_quality_−ε1/ε2_at_633_nm": 0.2, "colour_CIELAB": {"L*": 69, "a*": -1, "b*": 7, "C*": 7}, "sunlight_absorbed_by_an_opaque_piece_percent": 39, "daylight_through_a_10_nm_film_percent": 44, "absorption_of_a_small_sphere_in_water_um2_per_um3": {"400 to 700 nm": 23, "700 to 1350 nm": 9.2}, "mean_interband_ε2_from_800_to_2500_nm": 9.7}, "ground_state": {"method": "r²SCAN", "program": "dft", "energy_above_hull_meV_per_atom": 85, "magnetic_order": "none"}, "notes_on_the_results": {"notes": ["The mean ε₁ first rises through zero at 2.07 eV, but with an ε₂ of 8.2 that is too damped to count as a plasmon. The lowest zero that is sharp, or has little loss, is the plasmon at 13.07 eV.", "Up to 8 eV, the mean ε₂ of the transitions between bands has local peaks of 11 at 3.1 eV, 9.5 at 5.0 eV, 10 at 6.0 eV and 10 at 6.8 eV. It is already over 1 at 0.3 eV, the lowest energy that is looked at, so no onset is given. A clear window, in which it stays under 1 just above the plasmon, is looked for only where the plasmon lies under 5 eV.", "Between 0.5 and 5 eV, a small sphere of it in water absorbs with its most prominent peak at 3.91 eV, where its cross-section for each volume is 41 μm² per μm³ and ε is 1.3 + 6.8i. The sphere's plasmon needs ε₁ near −3.5 and a small ε₂."]}, "run_times": {"this_property": ["r²SCAN single point with independent-particle optics (4 atoms, 1,024 k-points, 62 bands, k·p interpolation between the k-points): 43 s on 4 vCPUs (Intel Xeon)."]}}